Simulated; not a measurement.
{"formula": "Cu3P", "space_group": "P6_3cm", "property": "Seebeck coefficient against doping and temperature", "of": {"carriers": "electrons"}, "method": {"name": "Boltzmann equation at a constant relaxation time, on HSE06's bands with spin–orbit coupling, as our own script fitted them to its levels and r²SCAN's", "program": "The DFT code and BoltzTraP2 26.3.1", "known_error": "In our tests on five undoped semimetals at 300 K, it had the wrong sign in two, and missed the measured coefficients by 8 to 79 μV/K, while it gave another, Fe₂VAl, a false gap of about 1 eV. In later tests with the DFT code on ScAs and WSi₂, whose bands overlap by over 1 eV, it had the right signs, and missed their small coefficients by up to 7 μV/K. Our only test on a doped crystal whose bands overlap by over 0.1 eV in r²SCAN was Cu₃SbSe₄, which is really a semiconductor, and there it missed measured coefficients by up to 370 μV/K."}, "notes": ["BoltzTraP2 interpolated the bands from 600 k-points that symmetry leaves distinct, and misses further points near the edges by about 10 meV.", "Each mass is that of one parabolic band with as many electrons and the same conductivity or Seebeck coefficient. Those are of the electrons alone, and count the undoped crystal's own among them. The Seebeck mass is null where no such band was found.", "The values without an axis are for grains of all orientations side by side.", "While one sign of carrier conducts, the coefficient depends on how the relaxation time changes with energy, and not on its length. The second set of values has scattering in proportion to the density of states, which in doped crystals missed measurements by more, nearly always falling short, and sometimes had the wrong sign. Among undoped semimetals it had the measured sign in CoSi, NbP, NbAs, TaAs and ScAs, but on r²SCAN's bands not in Fe₂VAl.", "Doping only moves the Fermi level in the static crystal's bands, which is crude at 10²¹ per cm³. Phonon drag and polarons are left out, and whether the crystal can be so doped or so heated isn't calculated.", "The remaining notes are on the crystal's structure and ground state.", "A real form can lie above another if it is made at high pressure or temperature. DFT can also misrank two forms, as r²SCAN puts rutile above anatase, and hcp Co above bcc."], "caution": "Some of these results are doubtful; see the notes after them.", "values": {"seebeck_coefficient_microvolt_per_K": null}, "structure": {"cell": {"a": 6.911, "c": 7.131}, "sites": [["Cu", "2a", 0, 0, 0], ["Cu", "4b", "1/3", "2/3", 0.138], ["Cu", "6c", 0.2725, 0, 0.25], ["Cu", "6c", 0.3827, 0, 0.9014], ["P", "6c", 0.3311, 0, 0.5763]], "relaxed_in": "r²SCAN", "starting_structure": "a calculated one from the Materials Project"}, "ground_state": {"method": "r²SCAN", "program": "dft", "energy_above_hull_meV_per_atom": 50, "magnetic_order": "none"}, "notes_on_the_results": {"notes": ["The fit to HSE06's levels misses by more than our check allows. So the figures are only a guide, and aren't counted as this crystal's values.", "The bands are r²SCAN's, corrected by a fit to HSE06's own levels at 60 k-points. Near the edges the fit misses a point that is left out of it by about 47 meV, on average.", "The bands have an overlap of 0.43 eV, against an overlap of 0.45 eV in r²SCAN with spin–orbit coupling. A narrow gap or an overlap can change much with the method, and these results with it.", "Within 0.3 eV of their bottom, the conduction bands have minima at a point near k = (0.08, 0.08, 0) (6 valleys, in one spin–orbit branch). Here k is in the reciprocal axes of the conventional cell. Near the valence band's top the fit misses one of HSE06's own levels by 116 meV. Near the conduction band's bottom the fit misses one of HSE06's own levels by 56 meV, so a valley there may be only the fit's, and the electrons' masses and coefficients may be well off. Valleys with a barrier of under 15 meV between them count as one. Where the coupling parts the spins, a valley that is named for a point may lie beside it.", "If the real crystal has a gap, even HSE06 may leave it too narrow or closed, since the structure was relaxed without one, which can move the bonds that set it.", "The undoped crystal's own electrons and holes change the coefficient by 10 μV/K or more up to 10²⁰ per cm³ at 300 K, up to 10²⁰ at 600 K and up to 10²¹ at 900 K, and the second set's often at heavier doping and lower temperature too. Those values, of which some even have their sign reversed, hang on the overlap, and on giving electrons and holes the same relaxation time.", "The undoped values hang on the overlap, and the coefficient above all on the assumption that electrons and holes have the same relaxation time. At 300 and 900 K the two sets disagree even in its sign, so the bands alone don't settle it.", "The highest power factor is sought among the dopings of 10¹⁷ to 10²¹ per cm³ that give the coefficient the carriers' own sign, and leave the Fermi level within 0.5 eV of the overlap. At 300, 600 and 900 K it is still rising at one of those limits. At 300, 600 and 900 K its coefficient is under 100 μV/K in size, so the carriers' own conduction of heat would leave a poor thermoelectric.", "The remaining notes are on the crystal's structure and ground state.", "Another structure of this formula, one built by analogy with a form of Cu₃As, in space group I-43d, lies 39 meV per atom below the crystal."]}, "run_times": {"this_property": ["r²SCAN+SOC single point with band energies, 22 runs (24 atoms, 6×6×6 k-mesh): from 99 s (bands at 6 k-points) to 5.5 min (bands at 44 k-points) on 16 vCPUs (Intel Xeon), summing to 60 min.", "Gaussian-process model of a hybrid's correction to the bands, 5 runs: 3 to 8 s each on 4 vCPUs (AMD EPYC), summing to 26 s.", "HSE06+SOC single point with band energies, 9 runs (24 atoms, 3×3×3 k-mesh, bands at 6 k-points, light settings): 15 to 21 min each on 16 vCPUs (Intel Xeon), summing to 2.8 h.", "BoltzTraP2, band interpolation and Boltzmann transport (24 atoms, 20 bands, 600 irreducible k-points): 24 s on 4 vCPUs (AMD EPYC).", "BoltzTraP2, band interpolation and search for valleys (24 atoms, 20 bands, 600 irreducible k-points): 17 s on 4 vCPUs (AMD EPYC).", "Together these used 61 vCPU-hours."]}}